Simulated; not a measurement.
{"compound": "Al(C12H28NSi2)2(Me)", "formula": "C25H59AlN2Si4", "g_per_mol": 527.1, "ligands_with_charges_guessed_from_their_bond_lengths": {"C12H28NSi2": "CC(C)(C)C(=C[Si](C)(C)C)[N-][Si](C)(C)C, bound 1 by 1 N, 1 by 2 C and 1 N", "Me": "[CH3-], bound by 1 C"}, "crystal": "The start is a measured structure (at 173 K, Bourget et al., 1999, doi:10.1039/a904138i; COD 7027565). As it's used here, it's in P2_1/c and is made of molecules, with 4 C25H59AlN2Si4 in a primitive cell.", "method": "Plane-wave PAW DFT in VASP 6.6.1, at 520 eV, without spin–orbit coupling. rev-vdW-DF2 relaxed the crystal, with its cell and in its starting symmetry unless a mode at Γ proved clearly unstable, and the free molecule. r²SCAN-D4, r²SCAN+rVV10 and, in all but the dearest crystals, PBE0-D4 are single points on those structures. The compound is taken to stay this crystal and to evaporate whole: melting, other crystal forms, the loss of a ligand and decomposition weren't calculated, so a value doesn't show that it can be sublimed. Each molecule is in a cube that keeps it over 9 Å from its images, with a dipole correction. The crystal's k-mesh is 2×1×1 for its energies, in a primitive cell of 11.2×15.1×20.1 Å, and repeats over at least 10.5 Å for its relaxation. PBE0's exact exchange is cut off at 7 Å in both phases. No larger or smaller molecule was tried in the vapour. Its vibrations weren't calculated, so it has no vapour pressure, and the crystal's stability is untested.", "known_errors": ["In a check against measurements, rev-vdW-DF2 met our marks for enthalpies and temperatures, but missed our mark for changes between like compounds. They're mostly halides, carbonyls, cyclopentadienyls and β-diketonates, with no amide or alkoxide. Some vibrations, single points and gases' shapes were redone after its first scores.", "On 69 measured crystals the enthalpy's mean error was 13% in rev-vdW-DF2, 13% in r²SCAN-D4, 19% in r²SCAN+rVV10 and 11% in PBE0-D4, with biases of +8%, +3%, +17% and +3%. Part of that is the measurements', as two of one compound differ by 13% on average, in the 39 that have several. In rev-vdW-DF2 the change between 92 like pairs was off by 14 kJ/mol (81% of its mean size), with the right sign in 40 of the 53 changes of 10 kJ/mol or more.", "On 29, the kelvins at which a measured pressure is reached were off by 8%, 12%, 8% and 12%, in that order of methods, and the pressures by a mean 1.0, 1.6, 1.0 and 1.7 powers of ten. For the 16 metal-organics, hypothetical packings included, log10 of the calculated pressure over the measured one averaged +1.2, +1.9, +0.1 and +2.4, and 9 M(acac)3's entropies of sublimation were 12 to 20% too high, which r²SCAN+rVV10's high enthalpies offset.", "Hypothetical packings were off by 24% in 25 enthalpies and 15% in 6 temperatures, in rev-vdW-DF2. The worst temperature, ZrBr4's, was off by -44%.", "A second DFT program, our DFT code, repeated 44 early crystals' static energies on the same structures. It differed by a mean 1.5% in r²SCAN+rVV10, but was always lower in rev-vdW-DF2: by 4 to 7% for compounds with carbon, and by up to 18% for halides.", "In small crystals, 680 eV (six tested) or finer grids (five) moved the static energies by 0.6% at most. Another 3 Å on the least vacuum and the mesh's least repeat (eleven) moved them by up to 0.3%, or 2% in SbI3. A larger cell for the vibrations moved six crystals' entropies by up to 1.6%, and their lowest optical modes by up to 7%, but in 39 whose first cell had forces of over 0.04 eV/Å it moved the entropy by up to 6%, and in 17 of those a low mode by 10 to 58%. ", "For a random 30 early molecules of over 35 atoms, a longer search of the gas's shapes, from another seed, gained at most 0.6 kJ/mol (0.3% of the static energy). "], "spin": {"net_unpaired_electrons": "0", "about": "No other spin of the crystal's own molecule was calculated."}, "sublimation": [{"change": "Al(C12H28NSi2)2(Me), crystal → Al(C12H28NSi2)2(Me), gas", "static_energy_kJ_per_mol": {"rev-vdW-DF2": 148.4, "r²SCAN-D4": 125.5, "r²SCAN+rVV10": 146.5, "PBE0-D4": 121.8, "range": "26.6 kJ/mol, 20% of their mean size"}, "enthalpy_at_298_K_kJ_per_mol_guessed_as_2RT_less": {"rev-vdW-DF2": 143.4, "r²SCAN-D4": 120.5, "r²SCAN+rVV10": 141.6, "PBE0-D4": 116.9, "range": "26.5 kJ/mol, 20% of their mean size"}}], "parts_of_the_first_static_energy_kJ_per_mol": {"parting_the_rigid_molecules_in_rev-vdW-DF2": 155.6, "their_relaxing_in_the_gas_in_rev-vdW-DF2": -7.2, "the_D4_term_of_r²SCAN-D4": 98.1, "the_D4_term_of_PBE0-D4": 148.9}, "in_rev-vdW-DF2": {"mean_bonds_Å": {"measured": {"Al–N": 1.918, "Al–C": 2.131}, "relaxed_crystal": {"Al–N": 1.928, "Al–C": 2.139}, "gas": {"Al–N": 1.928, "Al–C": 2.138}}, "crystal": {"density_g_per_cm3": 1.054, "short_contacts_between_molecules_Å": {"H···H": 2.08, "C···H": 2.83, "Si···H": 3.41}, "space_group": "P2_1/c", "hall_symbol": "-P 2ybc", "cell_Å_and_degrees": [11.249, 20.083, 16.664, 90.0, 118.1, 90.0], "fractional_sites": "Si 0.3230 0.0595 0.7959; Si 0.3470 0.8034 0.8050; Si 0.0091 0.8686 0.9093; Si 0.7232 0.8565 0.5689; Al 0.0325 0.8326 0.7169; N 0.2081 0.8554 0.7453; N 0.9712 0.8824 0.7945; C 0.2295 0.9208 0.7207; C 0.2578 0.9719 0.7806; C 0.1769 0.9969 0.5860; C 0.3631 0.9139 0.6340; C 0.1255 0.8761 0.5576; C 0.7361 0.9953 0.7395; C 0.8590 0.0433 0.6619; C 0.9791 0.0295 0.8303; C 0.2225 0.9272 0.6259; C 0.8742 0.9982 0.7408; C 0.3756 0.0807 0.9185; C 0.2014 0.1272 0.7262; C 0.4816 0.0664 0.7842; C 0.5087 0.8525 0.8538; C 0.3590 0.7341 0.7322; C 0.3413 0.7597 0.9037; C 0.0106 0.7757 0.9200; C 0.1808 0.9028 0.9885; C 0.8792 0.8985 0.9419; C 0.6685 0.8104 0.6446; C 0.5841 0.9165 0.4962; C 0.7451 0.8003 0.4862; C 0.0040 0.7353 0.6968; C 0.9127 0.9271 0.7284; C 0.8888 0.9010 0.6400; H 0.2597 0.9549 0.8441; H 0.1594 0.9977 0.5151; H 0.2536 0.0349 0.6233; H 0.0828 0.0114 0.5862; H 0.3591 0.9217 0.5672; H 0.3952 0.8622 0.6544; H 0.4398 0.9475 0.6838; H 0.1279 0.8808 0.4924; H 0.0207 0.8838 0.5440; H 0.1550 0.8249 0.5825; H 0.7072 0.0461 0.7485; H 0.6572 0.9762 0.6741; H 0.7386 0.9639 0.7942; H 0.7773 0.0263 0.5963; H 0.9533 0.0459 0.6571; H 0.8339 0.0942 0.6739; H 0.9520 0.0819 0.8332; H 0.0801 0.0284 0.8350; H 0.9840 0.0042 0.8901; H 0.2925 0.0757 0.9356; H 0.4116 0.1327 0.9330; H 0.4589 0.0485 0.9654; H 0.1549 0.1199 0.6522; H 0.2571 0.1748 0.7423; H 0.1197 0.1326 0.7444; H 0.5521 0.0261 0.8225; H 0.5318 0.1141 0.8135; H 0.4646 0.0644 0.7135; H 0.5892 0.8239 0.9090; H 0.4990 0.9004 0.8825; H 0.5416 0.8632 0.8025; H 0.3643 0.7527 0.6716; H 0.2718 0.7002 0.7085; H 0.4506 0.7043 0.7722; H 0.4323 0.7284 0.9381; H 0.2538 0.7264 0.8825; H 0.3414 0.7947 0.9547; H 0.0322 0.7621 0.9896; H 0.0870 0.7516 0.9063; H 0.9117 0.7544 0.8729; H 0.1825 0.9575 0.9940; H 0.2549 0.8887 0.9658; H 0.2155 0.8821 0.0573; H 0.7785 0.8790 0.8949; H 0.8716 0.9528 0.9463; H 0.9062 0.8776 0.0098; H 0.7476 0.7774 0.6933; H 0.5785 0.7798 0.6035; H 0.6417 0.8459 0.6840; H 0.5577 0.9512 0.5364; H 0.6123 0.9464 0.4523; H 0.4919 0.8884 0.4514; H 0.6464 0.7850 0.4308; H 0.7982 0.8270 0.4547; H 0.8034 0.7551 0.5184; H 0.8995 0.7192 0.6740; H 0.0685 0.7054 0.7574; H 0.0303 0.7209 0.6430; H 0.8976 0.9386 0.5951"}, "gas": {"Al(C12H28NSi2)2(Me)": {"search": "The learned potential OrbMol-v2 relaxed 40 shaken starts, with any groups turned, and no other isomer tried. DFT relaxed the shape that it has in the crystal's start, and the potential's lowest. They ended within 0.3 kJ/mol.", "ligand_atoms_at_bonding_distance": "Al has 3 C and 2 N", "dipole_D": 3.17, "structure_Å": "Si 2.139 -1.284 3.060; Si 2.654 -0.540 -1.949; Si -2.013 -2.263 -1.413; Si -2.632 2.690 -0.670; Al -0.253 0.649 -1.425; N 1.456 0.170 -0.886; N -1.610 -0.665 -0.768; C 1.781 0.324 0.499; C 1.631 -0.735 1.341; C 1.929 2.087 2.340; C 3.900 1.628 0.864; C 1.920 2.830 -0.034; C -3.968 -0.348 1.454; C -2.058 0.585 2.768; C -1.960 -1.781 1.988; C 2.358 1.701 0.917; C -2.431 -0.366 1.618; C 2.014 -3.167 2.967; C 1.019 -0.740 4.485; C 3.924 -0.888 3.542; C 3.912 -1.548 -0.973; C 3.555 0.769 -2.972; C 1.905 -1.730 -3.209; C -1.938 -2.040 -3.274; C -0.718 -3.512 -0.860; C -3.748 -2.899 -1.048; C -3.820 1.790 -1.822; C -3.631 3.529 0.698; C -1.728 4.078 -1.563; C -0.338 1.246 -3.309; C -1.816 0.108 0.294; C -1.373 1.485 0.074; H 1.230 -1.610 0.803; H 2.314 3.090 2.589; H 2.320 1.393 3.095; H 0.832 2.109 2.433; H 4.329 2.595 1.177; H 4.255 1.423 -0.156; H 4.290 0.846 1.528; H 2.379 3.777 0.297; H 0.828 2.969 -0.028; H 2.235 2.638 -1.068; H -4.434 -0.697 2.390; H -4.334 0.670 1.255; H -4.303 -1.002 0.639; H -2.445 1.600 2.602; H -0.967 0.639 2.900; H -2.495 0.206 3.706; H -2.345 -2.050 2.985; H -0.861 -1.829 2.015; H -2.323 -2.539 1.283; H 0.992 -3.489 2.708; H 2.278 -3.634 3.929; H 2.694 -3.571 2.199; H 0.965 0.351 4.611; H 1.410 -1.166 5.425; H -0.007 -1.117 4.354; H 4.626 -1.206 2.755; H 4.173 -1.451 4.458; H 4.105 0.176 3.751; H 4.660 -1.958 -1.674; H 3.431 -2.396 -0.460; H 4.447 -0.962 -0.213; H 4.126 1.479 -2.355; H 2.835 1.352 -3.569; H 4.261 0.293 -3.673; H 2.734 -2.189 -3.776; H 1.253 -1.234 -3.943; H 1.339 -2.547 -2.738; H -2.181 -2.991 -3.776; H -0.945 -1.722 -3.622; H -2.669 -1.286 -3.608; H -0.916 -3.911 0.146; H 0.283 -3.053 -0.846; H -0.692 -4.362 -1.562; H -4.515 -2.173 -1.363; H -3.939 -3.173 -0.001; H -3.895 -3.808 -1.657; H -3.298 1.217 -2.603; H -4.481 2.516 -2.322; H -4.459 1.087 -1.263; H -4.264 2.834 1.269; H -2.963 4.039 1.413; H -4.293 4.297 0.263; H -2.446 4.845 -1.897; H -1.009 4.571 -0.888; H -1.174 3.725 -2.444; H -1.353 1.505 -3.649; H 0.052 0.499 -4.018; H 0.285 2.150 -3.438; H -0.986 1.979 0.977"}}}, "run_times": ["r²SCAN single point on a molecule, to choose its spin, in VASP (91 atoms): 79 s on 32 vCPUs (AMD EPYC).", "rev-vdW-DF2 relaxation of a crystal and its cell in VASP (364 atoms): 2,392 s on 32 vCPUs (AMD EPYC).", "single points on a crystal, up to r²SCAN+rVV10, in VASP (364 atoms): 1,282 s on 32 vCPUs (AMD EPYC).", "single points on a crystal, up to PBE0, in VASP (364 atoms): 5,040 s on 32 vCPUs (Intel Xeon).", "rev-vdW-DF2 single point on a molecule in its crystal's shape, in VASP (91 atoms): 129 s on 32 vCPUs (AMD EPYC).", "a search of a molecule's shapes, with the learned potential OrbMol-v2 (91 atoms): 304 s on 8 vCPUs (Intel Xeon).", "rev-vdW-DF2 relaxation of a molecule in VASP, 2 runs (91 atoms): 1,182 to 1,326 s each on 32 vCPUs (AMD EPYC).", "single points on a molecule, up to r²SCAN+rVV10, in VASP (91 atoms): 427 s on 32 vCPUs (AMD EPYC).", "single points on a molecule, up to PBE0, in VASP (91 atoms): 961 s on 32 vCPUs (AMD EPYC)."]}